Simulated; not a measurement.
{"material": "amorphous Si₇₈Zn₂₂ oxide", "family": "silicate glasses and oxynitrides", "design": {"base": "Si", "second": "Zn", "second_percent": 22, "third": null, "third_percent": 0, "fourth": null, "fourth_percent": 0, "nitrogen": 0}, "nominal_atomic_percent": {"O": 64.03, "Si": 28.06, "Zn": 7.91}, "method": "One cell of this glass, which learned potentials quenched from the melt and DFT then relaxed. One cell's values scatter about the glass's. Springs kept the hot anions from pairing. So fast a quench leaves more disorder than a real glass has, and the composition may really crystallise or unmix. VASP then calculated the cells in r²SCAN+rVV10 at one k-point, without spin. A cell counts as relaxed if no force is over 0.15 eV/Å. A learned potential proposes how the ions follow a strain or a field, and directions in which it slides are pinned. That can leave one cell's modulus a fifth too high. The moduli are Voigt's averages, an upper bound. Neighbours are counted within 1.32 times the cation's usual distance to its three nearest anions, and their means are over the cations. The mean bond length averages each kind of bond's median. The formation energy is from the elements' crystals and molecules, whose runs had their own cutoff and k-meshes, with no correction. The electrons' responses are plain r²SCAN's. The spectrum is of independent electrons on a finer mesh, with the empty bands raised by HSE06's shift. Tauc's line is fitted where α is 30,000 to 200,000 per cm, and no gap is given where it ends well below the cells' lowest transitions. The index is at 633 nm, from ε∞ in a finite field, with that spectrum's dispersion.", "check_against_measurements": {"summary": "Against measurements on dense films and bulk glasses of oxides and oxynitrides, this method's mean error, and its root-mean-square error in a change, were: density 1% low and 5% (45 cases); Young's modulus 18% low and 21% (29 cases); index 1% high and 3% (34 cases); dielectric constant κ 3% low and 37% (76 cases); Tauc gap 13% low and 23% (31 cases, and 1 with no value). Over amorphous materials of all sorts, they were 1% high and 2% for 50 bond lengths, and 1% high and 13% for 53 coordination numbers. No formation energy or thermal conductivity was compared.", "properties": {"density": {"bar": "met", "least_change_taken_as_resolved": "12%"}, "Young's modulus": {"bar": "missed, with an error in a change of 21% (23% among films), against a bar of 11% and 64% for predicting no change", "least_change_taken_as_resolved": "26%"}, "refractive index": {"bar": "missed, with an error in a change of 4.1% among films, against a bar of 3.5% and 19% for predicting no change", "least_change_taken_as_resolved": "7%"}, "dielectric constant κ": {"bar": "missed, with an error in a change of 37% (45% among films), against a bar of 15% and 90% for predicting no change", "least_change_taken_as_resolved": "57%"}, "Tauc gap": {"bar": "missed, with an error in a change of 23%, against a bar of 9% and 39% for predicting no change", "least_change_taken_as_resolved": "26%"}, "mean bond length": {"bar": "missed, with an error in a change of 2.7% among films, against a bar of 2% and 22% for predicting no change", "least_change_taken_as_resolved": "4%"}, "mean coordination number": {"bar": "missed, with an error in a change of 13% (15% among films), against a bar of 10% and 69% for predicting no change", "least_change_taken_as_resolved": "17%"}}}, "atoms_in_the_cell": {"O": 64, "Si": 28, "Zn": 8}, "density_g_per_cm3": 2.618, "youngs_modulus_gpa": 61.319, "mean_coordination": 3.944, "mean_bond_length_angstrom": 1.693, "formation_energy_ev_per_atom": -2.719, "static_dielectric_constant": 4.98, "refractive_index": 1.514, "tauc_gap_ev": 4.897, "bulk_modulus_gpa": 34.981, "shear_modulus_gpa": 25.384, "electronic_dielectric_constant": 2.261, "hse06_gap_between_levels_at_gamma_ev": 4.752, "failures": [], "structure_from_the_learned_potential": {"cubic_cell_side_angstrom": 11.429, "positions_angstrom": {"O": [[10.564, 3.296, 2.675], [1.746, 4.204, 7.618], [8.932, 8.571, 9.562], [5.43, 8.059, 2.062], [5.502, 10.151, 3.856], [8.83, 3.652, 4.547], [2.049, 3.739, 10.084], [2.142, 4.745, 0.971], [3.637, 8.775, 9.563], [2.819, 2.324, 6.071], [1.831, 6.99, 5.159], [7.252, 6.627, 0.866], [3.582, 8.87, 5.112], [5.818, 8.288, 10.903], [4.321, 2.148, 3.769], [4.695, 6.959, 7.989], [3.848, 4.792, 5.232], [9.124, 10.321, 2.964], [3.9, 9.893, 0.408], [8.879, 2.494, 0.793], [8.275, 11.078, 9.887], [10.783, 8.312, 7.368], [4.565, 6.156, 0.41], [2.488, 6.262, 9.201], [0.73, 3.727, 5.308], [4.289, 4.338, 2.281], [6.554, 5.571, 9.21], [11.37, 5.054, 11.072], [8.151, 3.471, 8.723], [6.797, 1.217, 8.541], [1.76, 1.295, 3.839], [6.303, 2.715, 1.871], [5.566, 10.717, 9.91], [7.064, 3.892, 11.079], [10.563, 0.805, 1.784], [6.734, 1.248, 11.226], [0.443, 1.834, 7.125], [2.996, 6.742, 2.392], [7.644, 9.248, 4.739], [9.853, 6.919, 0.676], [9.309, 1.454, 7.562], [3.078, 10.251, 2.927], [0.286, 2.703, 0.447], [3.877, 1.887, 1.239], [10.214, 8.833, 4.882], [8.657, 7.709, 2.897], [2.412, 8.207, 7.435], [5.529, 6.536, 4.494], [8.687, 5.103, 2.278], [7.369, 1.448, 4.055], [7.253, 2.581, 6.402], [1.091, 9.529, 5.635], [10.536, 5.669, 3.975], [10.862, 9.924, 9.582], [3.645, 0.081, 5.211], [4.225, 4.431, 8.612], [9.007, 5.486, 10.082], [0.201, 9.933, 2.229], [6.051, 5.106, 6.722], [6.292, 3.93, 4.415], [11.079, 7.151, 9.694], [9.577, 10.1, 0.456], [10.597, 10.814, 6.844], [10.364, 1.15, 5.03]], "Si": [[7.25, 2.587, 0.57], [7.432, 2.838, 4.815], [1.121, 4.029, 11.374], [8.633, 6.611, 1.697], [7.704, 4.601, 9.776], [10.298, 6.175, 10.731], [7.892, 2.178, 7.797], [2.643, 4.655, 8.885], [6.818, 0.338, 9.889], [4.719, 2.767, 2.303], [10.539, 1.005, 6.603], [4.759, 9.442, 10.513], [10.475, 8.441, 8.948], [3.311, 7.535, 8.585], [8.97, 8.972, 3.875], [9.631, 4.496, 3.446], [5.433, 5.06, 5.208], [2.216, 8.379, 5.861], [3.148, 1.551, 4.704], [3.993, 10.236, 4.31], [5.782, 7.242, 0.718], [10.254, 10.631, 1.822], [3.494, 5.482, 1.463], [10.973, 9.418, 6.179], [9.364, 9.995, 10.298], [1.44, 3.009, 6.58], [10.388, 2.34, 1.336], [5.379, 5.488, 8.119]], "Zn": [[0.076, 2.308, 4.138], [3.467, 6.329, 4.223], [7.132, 11.114, 4.314], [0.623, 5.59, 4.992], [3.533, 8.582, 1.929], [3.816, 0.112, 1.206], [1.246, 10.984, 3.295], [6.177, 8.199, 3.91]]}}, "structure_relaxed_by_dft": {"cubic_cell_side_angstrom": 11.396, "positions_angstrom": {"O": [[10.532, 3.289, 2.674], [1.725, 4.215, 7.603], [8.925, 8.539, 9.53], [5.386, 8.012, 2.066], [5.5, 10.158, 3.76], [8.818, 3.627, 4.585], [2.086, 3.726, 10.062], [2.109, 4.718, 0.993], [3.622, 8.763, 9.541], [2.828, 2.313, 6.088], [1.827, 6.994, 5.145], [7.218, 6.585, 0.86], [3.604, 8.852, 5.09], [5.788, 8.261, 10.883], [4.349, 2.138, 3.785], [4.66, 6.963, 7.909], [3.844, 4.769, 5.241], [9.034, 10.286, 2.969], [3.879, 9.874, 0.43], [8.854, 2.515, 0.782], [8.278, 11.05, 9.878], [10.799, 8.288, 7.346], [4.526, 6.122, 0.405], [2.482, 6.263, 9.17], [0.758, 3.732, 5.271], [4.249, 4.339, 2.318], [6.527, 5.612, 9.175], [11.335, 4.993, 11.011], [8.088, 3.511, 8.592], [6.794, 1.225, 8.539], [1.791, 1.265, 3.851], [6.278, 2.756, 1.852], [5.57, 10.678, 9.888], [7.043, 3.866, 10.985], [10.503, 0.793, 1.79], [6.726, 1.23, 11.223], [0.431, 1.849, 7.092], [2.948, 6.731, 2.391], [7.598, 9.2, 4.752], [9.827, 6.853, 0.681], [9.258, 1.486, 7.442], [3.036, 10.231, 2.938], [0.295, 2.666, 0.453], [3.845, 1.884, 1.26], [10.172, 8.806, 4.88], [8.627, 7.666, 2.892], [2.389, 8.242, 7.409], [5.509, 6.516, 4.468], [8.633, 5.06, 2.297], [7.404, 1.449, 3.952], [7.132, 2.498, 6.329], [1.094, 9.542, 5.567], [10.484, 5.66, 3.992], [10.859, 9.895, 9.57], [3.671, 0.073, 5.224], [4.225, 4.436, 8.556], [8.99, 5.464, 10.014], [0.162, 9.88, 2.334], [6.07, 5.1, 6.685], [6.29, 3.934, 4.358], [11.072, 7.121, 9.672], [9.57, 10.029, 0.48], [10.571, 10.787, 6.847], [10.419, 1.073, 4.954]], "Si": [[7.225, 2.595, 0.557], [7.4, 2.815, 4.764], [1.128, 3.987, 11.339], [8.596, 6.563, 1.695], [7.672, 4.609, 9.696], [10.278, 6.133, 10.689], [7.831, 2.179, 7.721], [2.647, 4.656, 8.857], [6.813, 0.335, 9.879], [4.701, 2.77, 2.308], [10.517, 1.003, 6.546], [4.737, 9.428, 10.504], [10.476, 8.414, 8.927], [3.292, 7.541, 8.548], [8.92, 8.922, 3.88], [9.594, 4.473, 3.462], [5.429, 5.04, 5.181], [2.226, 8.384, 5.83], [3.171, 1.544, 4.719], [4.011, 10.22, 4.283], [5.747, 7.202, 0.718], [10.211, 10.587, 1.858], [3.458, 5.465, 1.474], [10.945, 9.401, 6.161], [9.357, 9.956, 10.286], [1.446, 3.018, 6.559], [10.354, 2.326, 1.335], [5.369, 5.505, 8.064]], "Zn": [[0.129, 2.311, 4.093], [3.461, 6.307, 4.21], [7.158, 11.075, 4.192], [0.611, 5.605, 5.001], [3.488, 8.555, 1.913], [3.726, 0.096, 1.324], [1.182, 10.873, 3.503], [6.154, 8.172, 3.889]]}}, "run_times": ["melt and quench on the learned potential PET-MAD-S 1.6 (with VASP's single points, to correct its pressure), 6 runs (100 atoms): 5,535 to 5,880 s each on 4 vCPUs (AMD EPYC).", "r²SCAN+rVV10 relaxation in VASP, 6 runs (100 atoms): 511 to 3,012 s each on 16 vCPUs (AMD EPYC).", "r²SCAN response to a field in VASP, 4 runs (100 atoms): 1,295 to 1,739 s each on 16 vCPUs (AMD EPYC).", "r²SCAN response to a field in VASP (again, by damped steps, as the Born charges had missed their sum rule), 3 runs (100 atoms): 1,058 to 1,647 s each on 16 vCPUs (AMD EPYC, Intel Xeon).", "r²SCAN+rVV10 force constants in VASP, 4 runs (100 atoms): 1,351 to 2,055 s each on 16 vCPUs (AMD EPYC, Intel Xeon).", "r²SCAN+rVV10 elastic constants in VASP, 6 runs (100 atoms): 1,616 to 2,989 s each on 16 vCPUs (AMD EPYC).", "HSE06 levels in VASP, 4 runs (100 atoms): 176 to 262 s each on 16 vCPUs (AMD EPYC, Intel Xeon).", "r²SCAN optical spectrum in VASP, 4 runs (100 atoms): 420 to 949 s each on 16 vCPUs (AMD EPYC, Intel Xeon)."]}